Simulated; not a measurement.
{"formula": "Ba2MgIn7", "space_group": "P-4m2", "property": "orbital make-up of the electronic states", "method": {"name": "r²SCAN, with Löwdin's projections of the states", "program": "our DFT code", "known_error": "In our tests on 61 crystals, our DFT code and VASP agreed within 0.05 eV on a centre and 1 point on a share nine times in ten, but another choice of orbitals often changes a share by 10 to 60% of itself, and typically moves a centre by 0.1 eV, or by 0.3 for an early metal's d and 0.7 for a metal's p."}, "notes": ["Our DFT code projects the states on free atoms' orbitals, made orthogonal by Löwdin's method, and our own script averages over energy, so counts and shares are approximate.", "A shell's centre is the mean energy of the middle 80% of its filled states, over all its element's atoms, and its marks are the means around their 10% and 90% points. Its count includes its share of the bonds, so a formally empty shell has one too.", "Energies are from the Fermi level, and states are counted down to −17 eV. A shell may have gaps between its marks, so its centre is a mean and needn't be a level. Weight in a distant band can pull a mark far out, and the centre too.", "Densities of states are of both spins, and are converged to about 5%, except beside narrow peaks and in dips. Those at the Fermi level are averaged over about 0.1 eV, so beside a steep edge they take in its tail.", "The rest of the states lies in shells that aren't named, such as most elements' outer s, or in no orbital, as between the atoms. Most metals' empty p shells aren't projected on, so their neighbours' counts and shares take in part of that weight.", "The empty d shell of Ba is projected on for the shares, and not for the counts.", "The d shell of Ba is wide enough to take in part of the neighbours' states, so its weight at the Fermi level can be too high.", "These states are calculated without spin–orbit coupling, which would split Ba 5p and In 5p."], "values": {"filled_shells": {"Ba 5p": {"electrons_per_atom": 6.0, "centre_eV": -14.19, "lower_mark_eV": -14.3, "upper_mark_eV": -14.0}, "In 5s": {"electrons_per_atom": 1.2, "centre_eV": -5.78, "lower_mark_eV": -8.3, "upper_mark_eV": -2.3}, "In 5p": {"electrons_per_atom": 2.4, "centre_eV": -2.67, "lower_mark_eV": -7.1, "upper_mark_eV": -0.6}}, "states_at_the_fermi_level_per_eV_per_atom": 0.27, "mean_states_per_eV_per_atom_in_ranges_from_the_fermi_level": {"−1.5 to 0 eV": 0.45, "−0.3 to 0 eV": 0.28, "0 to 0.3 eV": 0.27, "0 to 1.5 eV": 0.41}, "shares_at_the_fermi_level_percent": {"In 5p": 61, "Ba 5d": 21, "In 5s": 12, "the rest": 7}, "states_at_the_fermi_level_per_eV_per_atom_of_its_element": {"Ba 5d": 0.28, "In 5s": 0.046, "In 5p": 0.23}}, "structure": {"cell": {"a": 4.91, "c": 12.354}, "sites": [["Ba", "2g", 0, 0.5, 0.2531], ["Mg", "1a", 0, 0, 0], ["In", "1b", 0.5, 0.5, 0], ["In", "1c", 0.5, 0.5, 0.5], ["In", "1d", 0, 0, 0.5], ["In", "2g", 0, 0.5, 0.6359], ["In", "2g", 0, 0.5, 0.8661]], "relaxed_in": "r²SCAN", "starting_structure": "a calculated one from the Alexandria database"}, "ground_state": {"method": "r²SCAN", "program": "our DFT code", "energy_above_hull_meV_per_atom": 2, "magnetic_order": "none"}, "notes_on_the_results": {"notes": ["Within 1.5 eV of the Fermi level the density of states, per eV and atom and averaged over about 0.1 eV, is highest (0.64) at −1.15 eV. It stays above half of that from −2.68 to −0.28 eV, which reaches beyond those 1.5 eV. Within 1.5 eV of the Fermi level it is lowest (0.14) at +0.35 eV."]}, "run_times": {"this_property": ["Our DFT code, r²SCAN single point with density of states, 2 runs (10 atoms, 147 k-points, 1,176-point k-mesh for the density of states): 40 s each on 16 vCPUs (AMD EPYC).", "Of these, the runs added for the analysis of the shells (methods run: r²SCAN) used 11 vCPU-minutes.", "Of these, the runs added for the analysis of the Fermi level (methods run: r²SCAN) used 11 vCPU-minutes.", "A calculation may also rest on runs that weren't added for it."]}}